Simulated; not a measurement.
{"material": "amorphous Hf₈₆La₁₄ oxynitride with 6% N", "family": "amorphous high-κ oxides", "design": {"base": "Hf", "second": "La", "second_percent": 14, "third": null, "third_percent": 0, "fourth": null, "fourth_percent": 0, "nitrogen": 6}, "nominal_atomic_percent": {"Hf": 29.93, "La": 4.87, "N": 3.91, "O": 61.29}, "method": "One cell of this glass, which learned potentials quenched from the melt and DFT then relaxed. One cell's values scatter about the glass's. Springs kept the hot anions from pairing. So fast a quench leaves more disorder than a real glass has, and the composition may really crystallise or unmix. VASP then calculated the cells in r²SCAN+rVV10 at one k-point, without spin. A cell counts as relaxed if no force is over 0.15 eV/Å. A learned potential proposes how the ions follow a strain or a field, and directions in which it slides are pinned. That can leave one cell's modulus a fifth too high. The moduli are Voigt's averages, an upper bound. Neighbours are counted within 1.32 times the cation's usual distance to its three nearest anions, and their means are over the cations. The mean bond length averages each kind of bond's median. The formation energy is from the elements' crystals and molecules, whose runs had their own cutoff and k-meshes, with no correction. The electrons' responses are plain r²SCAN's. The spectrum is of independent electrons on a finer mesh, with the empty bands raised by HSE06's shift. Tauc's line is fitted where α is 30,000 to 200,000 per cm, and no gap is given where it ends well below the cells' lowest transitions. The index is at 633 nm, from ε∞ in a finite field, with that spectrum's dispersion.", "check_against_measurements": {"summary": "Against measurements on dense films and bulk glasses of oxides and oxynitrides, this method's mean error, and its root-mean-square error in a change, were: density 1% low and 5% (45 cases); Young's modulus 18% low and 21% (29 cases); index 1% high and 3% (34 cases); dielectric constant κ 3% low and 37% (76 cases); Tauc gap 13% low and 23% (31 cases, and 1 with no value). Over amorphous materials of all sorts, they were 1% high and 2% for 50 bond lengths, and 1% high and 13% for 53 coordination numbers. No formation energy or thermal conductivity was compared.", "properties": {"density": {"bar": "met", "least_change_taken_as_resolved": "12%"}, "Young's modulus": {"bar": "missed, with an error in a change of 21% (23% among films), against a bar of 11% and 64% for predicting no change", "least_change_taken_as_resolved": "26%"}, "refractive index": {"bar": "missed, with an error in a change of 4.1% among films, against a bar of 3.5% and 19% for predicting no change", "least_change_taken_as_resolved": "7%"}, "dielectric constant κ": {"bar": "missed, with an error in a change of 37% (45% among films), against a bar of 15% and 90% for predicting no change", "least_change_taken_as_resolved": "57%"}, "Tauc gap": {"bar": "missed, with an error in a change of 23%, against a bar of 9% and 39% for predicting no change", "least_change_taken_as_resolved": "26%"}, "mean bond length": {"bar": "missed, with an error in a change of 2.7% among films, against a bar of 2% and 22% for predicting no change", "least_change_taken_as_resolved": "4%"}, "mean coordination number": {"bar": "missed, with an error in a change of 13% (15% among films), against a bar of 10% and 69% for predicting no change", "least_change_taken_as_resolved": "17%"}}}, "atoms_in_the_cell": {"Hf": 30, "La": 4, "N": 4, "O": 60}, "density_g_per_cm3": 9.253, "youngs_modulus_gpa": 130.07, "mean_coordination": 6.441, "mean_bond_length_angstrom": 2.167, "formation_energy_ev_per_atom": -3.61, "static_dielectric_constant": 19.284, "refractive_index": 2.146, "tauc_gap_ev": 4.55, "bulk_modulus_gpa": 125.353, "shear_modulus_gpa": 49.007, "electronic_dielectric_constant": 4.455, "hse06_gap_between_levels_at_gamma_ev": 4.587, "failures": [], "structure_from_the_learned_potential": {"cubic_cell_side_angstrom": 10.763, "positions_angstrom": {"Hf": [[2.606, 10.381, 10.701], [5.964, 0.924, 9.112], [1.508, 8.195, 2.234], [4.673, 8.912, 8.512], [6.051, 4.004, 2.501], [7.828, 6.151, 10.652], [5.833, 4.198, 9.105], [7.232, 1.179, 3.256], [9.825, 8.19, 5.187], [0.781, 4.876, 1.879], [2.593, 0.588, 7.63], [1.827, 2.65, 5.209], [3.681, 5.525, 7.279], [10.0, 0.499, 5.732], [1.935, 8.344, 7.023], [9.236, 3.743, 4.919], [10.367, 5.685, 7.472], [1.751, 5.755, 4.699], [8.878, 2.549, 0.262], [4.672, 7.158, 3.767], [0.003, 7.553, 10.173], [8.865, 6.195, 2.899], [5.496, 9.594, 5.667], [3.95, 0.314, 3.051], [6.966, 6.527, 6.26], [8.595, 2.358, 7.905], [5.622, 9.113, 0.899], [3.844, 2.534, 0.882], [0.515, 0.873, 2.692], [1.117, 3.32, 9.728]], "La": [[3.731, 6.195, 0.067], [8.241, 9.36, 8.165], [8.936, 9.523, 1.512], [5.385, 2.996, 5.638]], "N": [[3.672, 9.595, 6.762], [4.752, 2.318, 2.717], [6.217, 7.764, 4.93], [5.633, 5.099, 7.058]], "O": [[4.919, 4.353, 0.884], [8.902, 4.28, 7.051], [1.775, 9.736, 8.619], [9.348, 6.221, 9.253], [2.717, 6.77, 3.136], [7.237, 3.136, 4.104], [4.055, 0.123, 9.065], [7.44, 2.457, 1.66], [6.256, 9.736, 9.784], [9.429, 0.528, 7.652], [2.966, 4.335, 5.767], [1.412, 6.584, 0.778], [4.29, 9.3, 4.028], [0.724, 7.315, 8.362], [7.29, 8.015, 0.642], [0.558, 6.875, 5.968], [5.027, 7.422, 1.846], [6.207, 10.71, 7.344], [8.88, 7.248, 6.766], [9.803, 4.365, 2.997], [9.023, 0.451, 3.59], [6.514, 2.606, 7.856], [1.144, 4.676, 8.313], [1.785, 4.081, 3.413], [0.27, 6.609, 3.335], [10.063, 2.673, 9.204], [2.079, 1.209, 1.351], [3.798, 4.575, 9.032], [2.283, 3.973, 0.603], [8.69, 9.683, 5.77], [1.009, 9.092, 0.444], [7.887, 1.292, 9.709], [3.121, 6.936, 5.732], [5.219, 5.173, 3.899], [0.538, 9.473, 5.893], [6.705, 10.34, 2.1], [5.74, 0.594, 4.569], [0.964, 1.437, 6.612], [5.075, 2.472, 10.013], [9.994, 1.086, 1.155], [9.614, 6.762, 1.045], [3.43, 7.264, 8.321], [4.422, 0.361, 0.877], [8.641, 2.035, 5.871], [10.752, 2.073, 4.288], [8.816, 8.103, 3.464], [3.491, 1.874, 6.329], [6.028, 6.148, 9.766], [3.914, 8.685, 10.459], [2.127, 1.613, 9.453], [0.34, 9.656, 3.041], [9.472, 9.0, 10.027], [7.416, 5.398, 1.764], [6.218, 8.07, 7.493], [7.694, 4.084, 10.046], [2.94, 9.532, 1.982], [8.289, 5.608, 4.79], [0.333, 4.359, 5.636], [2.307, 1.041, 3.96], [10.513, 3.848, 0.52]]}}, "structure_relaxed_by_dft": {"cubic_cell_side_angstrom": 10.752, "positions_angstrom": {"Hf": [[2.595, 10.37, 10.675], [5.949, 0.916, 9.123], [1.514, 8.189, 2.222], [4.679, 8.9, 8.492], [6.052, 4.005, 2.486], [7.817, 6.147, 10.637], [5.814, 4.19, 9.107], [7.218, 1.187, 3.245], [9.794, 8.189, 5.185], [0.795, 4.859, 1.875], [2.601, 0.588, 7.618], [1.82, 2.648, 5.219], [3.668, 5.525, 7.277], [9.972, 0.504, 5.744], [1.92, 8.34, 7.011], [9.23, 3.741, 4.907], [10.353, 5.688, 7.447], [1.745, 5.743, 4.688], [8.88, 2.547, 0.259], [4.659, 7.15, 3.773], [0.004, 7.525, 10.162], [8.873, 6.187, 2.888], [5.521, 9.583, 5.657], [3.929, 0.317, 3.05], [6.967, 6.515, 6.267], [8.565, 2.379, 7.905], [5.612, 9.102, 0.905], [3.836, 2.519, 0.878], [0.505, 0.883, 2.714], [1.114, 3.311, 9.714]], "La": [[3.725, 6.198, 0.071], [8.238, 9.348, 8.18], [8.934, 9.516, 1.517], [5.382, 3.003, 5.623]], "N": [[3.67, 9.584, 6.749], [4.765, 2.305, 2.721], [6.231, 7.744, 4.922], [5.62, 5.081, 7.061]], "O": [[4.926, 4.333, 0.863], [8.872, 4.29, 7.047], [1.774, 9.722, 8.599], [9.336, 6.209, 9.238], [2.711, 6.739, 3.113], [7.24, 3.151, 4.095], [4.049, 0.111, 9.054], [7.442, 2.467, 1.658], [6.256, 9.716, 9.781], [9.389, 0.538, 7.652], [2.95, 4.333, 5.77], [1.411, 6.574, 0.762], [4.305, 9.279, 4.023], [0.713, 7.308, 8.338], [7.282, 8.002, 0.64], [0.56, 6.885, 5.939], [5.024, 7.4, 1.845], [6.174, 10.682, 7.356], [8.873, 7.253, 6.782], [9.802, 4.348, 2.984], [9.02, 0.472, 3.575], [6.486, 2.59, 7.853], [1.139, 4.68, 8.31], [1.78, 4.048, 3.42], [0.272, 6.588, 3.305], [10.061, 2.658, 9.19], [2.101, 1.196, 1.392], [3.782, 4.572, 9.027], [2.278, 3.957, 0.61], [8.651, 9.684, 5.753], [1.015, 9.078, 0.434], [7.874, 1.292, 9.718], [3.123, 6.929, 5.704], [5.227, 5.166, 3.907], [0.515, 9.477, 5.894], [6.707, 10.346, 2.077], [5.747, 0.592, 4.562], [0.957, 1.438, 6.626], [5.045, 2.465, 9.992], [10.002, 1.096, 1.149], [9.602, 6.759, 1.032], [3.42, 7.263, 8.307], [4.416, 0.359, 0.864], [8.621, 2.049, 5.875], [10.733, 2.082, 4.313], [8.817, 8.099, 3.446], [3.49, 1.875, 6.323], [6.011, 6.147, 9.761], [3.913, 8.678, 10.444], [2.133, 1.593, 9.48], [0.346, 9.649, 3.033], [9.471, 8.982, 10.026], [7.42, 5.385, 1.756], [6.227, 8.058, 7.477], [7.694, 4.076, 10.016], [2.954, 9.514, 1.978], [8.331, 5.631, 4.793], [0.323, 4.372, 5.641], [2.289, 1.04, 3.976], [10.501, 3.864, 0.498]]}}, "run_times": ["melt and quench on the learned potential PET-MAD-S 1.6 (with VASP's single points, to correct its pressure), 6 runs (98 to 103 atoms): 3,872 to 12,545 s each on 4 vCPUs (AMD EPYC, Intel Xeon).", "r²SCAN+rVV10 relaxation in VASP, 6 runs (98 to 103 atoms): 424 to 1,937 s each on 16 vCPUs (AMD EPYC, Intel Xeon).", "r²SCAN response to a field in VASP, 4 runs (98 to 103 atoms): 2,346 to 3,292 s each on 16 vCPUs (AMD EPYC).", "r²SCAN+rVV10 force constants in VASP, 4 runs (98 to 103 atoms): 774 to 2,117 s each on 16 vCPUs (AMD EPYC, Intel Xeon).", "r²SCAN+rVV10 elastic constants in VASP, 6 runs (98 to 103 atoms): 1,191 to 3,426 s each on 16 vCPUs (AMD EPYC, Intel Xeon).", "HSE06 levels in VASP, 4 runs (98 to 103 atoms): 284 to 720 s each on 16 vCPUs (AMD EPYC, Intel Xeon).", "r²SCAN optical spectrum in VASP, 4 runs (98 to 103 atoms): 681 to 1,472 s each on 16 vCPUs (AMD EPYC, Intel Xeon)."]}